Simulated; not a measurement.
{"formula": "Sr(OH)2", "space_group": "Pnma", "property": "relaxed structure and ground state", "method": {"name": "PBE", "program": "VASP 6.6.1", "in_general": "The crystal is relaxed with density functional theory in VASP, a plane-wave PAW code, using PBE, a GGA functional, with spin. DFT starts from a learned potential's guess (PET-MAD or PET-OMat) where that lies near the starting structure, and from the starting structure too where the guess goes far. A few collinear magnetic orders are tried wherever a moment survives, and the relaxation keeps the starting symmetry unless such an order lowers it. All this is at 0 K, for perfectly ordered crystals, without zero-point energy, spin–orbit coupling, a Hubbard U or long-range dispersion forces. VASP gives the energies, forces and stresses, and our own optimiser moves the atoms and the cell, with the stress corrected for the finite cutoff."}, "structure": {"cell": {"a": 10.075, "b": 3.963, "c": 6.081}, "sites": [["Sr", "4c", 0.1584, 0.25, 0.0987], ["O", "4c", 0.3682, 0.25, 0.8689], ["O", "4c", 0.3969, 0.25, 0.348], ["H", "4c", 0.4062, 0.25, 0.1875], ["H", "4c", 0.4647, 0.25, 0.8725]], "relaxed_in": "PBE", "starting_structure": "a calculated one from the Materials Project", "before_relaxation": {"space_group": "Pnma", "cell": {"a": 9.838, "b": 3.913, "c": 6.011}, "sites": [["Sr", "4c", 0.1595, 0.25, 0.1024], ["O", "4c", 0.3752, 0.25, 0.8731], ["O", "4c", 0.3937, 0.25, 0.3457], ["H", "4c", 0.4079, 0.25, 0.1849], ["H", "4c", 0.4735, 0.25, 0.8713]]}}, "values": {"volume_Å3_per_atom": 12.14, "density_g_per_cm3": 3.33, "formation_energy_eV_per_atom": -1.835, "band_gap_eV": 4.04, "least_direct_gap_eV": 4.19, "magnetic_order": "none"}, "notes_on_the_results": {"notes": ["Relaxed Sr(OH)₂: space group Pnma, 20 atoms in the primitive cell, 12.14 Å³ per atom, 3.33 g/cm³", "Neighbours: Sr has 7 O at 2.53 to 2.84 Å. O1 has 1 H at 0.97 Å and 3 Sr (1 at 2.53 and 2 at 2.59 Å). O2 has 1 H at 0.98 Å and 4 Sr (2 at 2.56, 1 at 2.65 and 1 at 2.84 Å). H1 has 1 O at 0.98 Å, and faces 1 O at 1.98 Å (O–H···O 163°). H2 has 1 O at 0.97 Å, and faces 2 O at 2.77 Å (O–H···O 120°, beyond van der Waals contact). The shortest Sr–Sr distance is 3.94 Å.", "Formation energy: −1.835 eV per atom, from fcc Sr (space group Fm-3m), O₂ molecules and H₂ molecules.", "Magnetism: no moments survive from a start with parallel spins.", "Band gap (PBE): 4.04 eV, indirect, from the zone-boundary point k = (0, 0, 0.5) to Γ. The least direct gap is 4.19 eV, at Γ. Here k is in the reciprocal axes of the conventional cell."]}, "run_times": {"this_calculation": ["VASP, PBE single point, 2 runs (20 atoms): 32 s (24 k-points, spin-polarised, light settings) and 49 s (96 k-points) on 32 vCPUs.", "The learned potential PET-OMat, finite-difference Hessian to precondition DFT's relaxation (20 atoms): 9 s on 4 vCPUs (Intel Xeon).", "VASP, PBE relaxation (20 atoms, 24 k-points, 5 steps): 88 s on 32 vCPUs (AMD EPYC).", "VASP, PBE single point with band energies (20 atoms, 40 k-points, bands at 100 k-points): 83 s on 32 vCPUs (AMD EPYC).", "Together these used 2.2 vCPU-hours."]}}